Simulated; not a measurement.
{"formula": "SrHCl", "space_group": "P4/nmm", "property": "phonon spectrum", "method": {"name": "harmonic phonons by finite displacements in r²SCAN", "program": "The DFT code for the forces and phonopy 4.13 for the interpolation, with our own scripts for the force constants and sums", "known_error": "In our tests of r²SCAN on insulators without moments, the highest optical frequency at Γ, without any longitudinal shift, was typically 1.3% from the measured one (91 crystals) and the entropy at 298 K 1.2% (62), with nine in ten within about 6 and 4%, but one soft polar mode was 30% too low."}, "notes": ["The force constants are from frozen waves at 15 distinct wavevectors, on a superlattice that is at least 21 Å across.", "The LO–TO splitting is from Born charges and ε∞ found by perturbation theory with r²SCAN.", "The optical frequencies at Γ are without the shift of the longitudinal modes.", "The sums over the modes are given whether or not the crystal survives to each temperature, and leave out anharmonicity and thermal expansion.", "An instability between the calculated wavevectors could be missed, as could a weak one to a uniform strain.", "The Debye temperature is that of a Debye spectrum with the same mean frequency, and can lie far from the usual one, which rests on the sound waves.", "The dispersion's lines are in the reciprocal axes of the conventional cell, and run from Γ up to the wave that doubles the primitive cell. A point with * is interpolated, which is least sure for the lowest branches, and can make a real mode imaginary. At ζ = 0 the longitudinal modes have their shift for that direction.", "The remaining notes are on the crystal's structure and ground state.", "The gap in r²SCAN is typically 20 to 30% too narrow, by our tests."], "values": {"has_imaginary_modes": false, "highest_frequency_cm-1": 1075, "optical_frequencies_at_gamma_cm-1": [101, 101, 137, 137, 140, 140, 169, 169, 188, 778, 778, 863, 912, 912, 969], "highest_longitudinal_frequency_at_gamma_cm-1": 1075, "frequencies_at_zone_boundary_cm-1": {"Z": [53, 53, 82, 82, 89, 95, 142, 142, 169, 169, 182, 213, 777, 777, 864, 912, 912, 1075], "R": [84, 84, 98, 98, 121, 121, 142, 142, 170, 170, 186, 186, 849, 849, 882, 882, 918, 918], "X": [97, 97, 100, 100, 133, 133, 143, 143, 149, 149, 188, 188, 850, 850, 880, 880, 926, 926], "A": [98, 98, 120, 120, 128, 128, 153, 153, 155, 155, 176, 176, 770, 770, 859, 859, 982, 982], "M": [101, 101, 109, 109, 135, 135, 149, 149, 153, 153, 180, 180, 770, 770, 858, 858, 994, 994]}, "dispersion_cm-1": {"(ζ, 0, 0)": {"ζ = 0": [0, 0, 0, 101, 101, 137, 137, 140, 169, 169, 186, 188, 778, 863, 912, 912, 923, 969], "ζ = 1/8*": [29, 29, 48, 102, 109, 133, 137, 140, 166, 170, 178, 193, 784, 863, 908, 911, 923, 962], "ζ = 1/4": [57, 57, 91, 103, 121, 124, 140, 144, 160, 165, 172, 196, 800, 864, 895, 908, 924, 944], "ζ = 3/8*": [81, 81, 103, 113, 124, 126, 140, 150, 151, 154, 176, 195, 823, 869, 875, 897, 925, 930], "ζ = 1/2": [97, 97, 100, 100, 133, 133, 143, 143, 149, 149, 188, 188, 850, 850, 880, 880, 926, 926]}, "(ζ, ζ, 0)": {"ζ = 0": [0, 0, 0, 101, 101, 137, 137, 140, 169, 169, 186, 188, 778, 863, 912, 912, 923, 969], "ζ = 1/8*": [40, 41, 66, 110, 110, 130, 136, 139, 166, 170, 174, 194, 776, 863, 896, 917, 934, 956], "ζ = 1/4": [73, 76, 112, 122, 124, 128, 132, 137, 155, 159, 174, 193, 773, 851, 861, 902, 956, 961], "ζ = 3/8*": [93, 101, 105, 118, 132, 135, 144, 145, 151, 155, 178, 183, 771, 797, 859, 871, 981, 985], "ζ = 1/2": [101, 101, 109, 109, 135, 135, 149, 149, 153, 153, 180, 180, 770, 770, 858, 858, 994, 994]}, "(0, 0, ζ)": {"ζ = 0": [0, 0, 0, 101, 101, 137, 140, 140, 169, 169, 188, 203, 778, 778, 863, 912, 912, 1075], "ζ = 1/8*": [17, 17, 25, 99, 99, 133, 140, 140, 169, 169, 187, 205, 777, 777, 863, 912, 912, 1075], "ζ = 1/4*": [34, 34, 49, 93, 93, 124, 141, 141, 169, 169, 185, 209, 777, 777, 864, 912, 912, 1075], "ζ = 3/8*": [47, 47, 71, 86, 86, 110, 142, 142, 169, 169, 183, 212, 777, 777, 864, 912, 912, 1075], "ζ = 1/2": [53, 53, 82, 82, 89, 95, 142, 142, 169, 169, 182, 213, 777, 777, 864, 912, 912, 1075]}}, "density_of_states": {"bin_width_cm-1": 100, "percent_of_modes": [15, 52, 0, 0, 0, 0, 0, 5, 16, 12, 0]}, "mean_frequency_cm-1": 382, "mean_frequency_by_element_cm-1": {"Sr": 118, "H": 880, "Cl": 149}, "debye_temperature_of_the_mean_frequency_K": 733, "widest_gap_cm-1": 557, "branch_groups": [{"branches": 12, "range_cm-1": [0, 213], "kinetic_energy_percent": {"Cl": 50, "Sr": 50}}, {"branches": 6, "range_cm-1": [770, 1075], "kinetic_energy_percent": {"H": 100}}], "zero_point_energy_meV_per_atom": 71.1, "vibrational_free_energy_meV_per_atom": {"50 K": 71, "100 K": 68, "200 K": 53, "298 K": 30, "600 K": -75, "1000 K": -268}, "vibrational_entropy_J_per_K_mol_atoms": {"50 K": 2.7, "100 K": 9.2, "200 K": 19.1, "298 K": 25.9, "600 K": 40.1, "1000 K": 52.0}, "isochoric_heat_capacity_J_per_K_mol_atoms": {"50 K": 6.1, "100 K": 12.3, "200 K": 16.0, "298 K": 18.3, "600 K": 22.3, "1000 K": 23.9}, "isochoric_specific_heat_at_298_K_J_per_g_K": 0.441, "mean_on_site_force_constant_N_per_m": {"Sr": 85, "H": 46, "Cl": 50}, "rms_displacement_along_one_axis_at_298_K_Å": {"Sr": 0.097, "H": 0.155, "Cl": 0.113}, "rms_displacement_along_one_axis_at_0_K_Å": {"Sr": 0.043, "H": 0.14, "Cl": 0.059}, "rms_displacement_by_axis_at_298_K_Å": {"Sr": {"c": 0.105, "perpendicular to c": 0.092}, "H": {"c": 0.156, "perpendicular to c": 0.155}, "Cl": {"c": 0.114, "perpendicular to c": 0.112}}}, "structure": {"origin_choice": 2, "cell": {"a": 4.103, "c": 6.979}, "sites": [["Sr", "2c", 0.25, 0.25, 0.202], ["H", "2a", 0.75, 0.25, 0], ["Cl", "2c", 0.25, 0.25, 0.6489]], "relaxed_in": "r²SCAN", "starting_structure": "a measured one from the Crystallography Open Database"}, "ground_state": {"method": "r²SCAN", "program": "dft", "energy_above_hull_meV_per_atom": 0, "magnetic_order": "none"}, "notes_on_the_results": {"notes": ["The zone's boundary is listed only where a wave doubles the cell. The softest mode there has 88% of its kinetic energy on Sr and 11% on Cl, and moves the atoms mostly perpendicular to c."]}, "run_times": {"this_property": ["r²SCAN single point, 20 runs: from 7 s (6 atoms, 128 k-points) to 23 s (12 atoms, 64 k-points) on 4 vCPUs (AMD EPYC), summing to 5.3 min.", "r²SCAN single point, 39 runs: from 11 s (24 atoms, 32 k-points) to 37 s (48 atoms, 16 k-points) on 16 vCPUs (AMD EPYC), summing to 13 min.", "r²SCAN DFPT permittivity and Born charges with their ground state (6 atoms, 72 k-points, further k-points of its own for the field's response): 5 s on 4 vCPUs (AMD EPYC 9R45).", "phonopy, phonon spectrum and thermal properties from given force constants (6 atoms): 2 s on 4 vCPUs (Intel Xeon).", "phonopy, phonon density of states from given force constants (6 atoms): 2 s on 4 vCPUs (Intel Xeon).", "phonopy, phonon dispersion from given force constants (6 atoms): 1 s on 4 vCPUs (Intel Xeon).", "Together these used 3.8 vCPU-hours."]}}